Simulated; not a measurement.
{"formula": "Li8N2Te", "space_group": "I4_1md", "property": "point defect", "of": {"defect": "V on Li's site", "site": ["Li", "8b", 0, 0.1542, 0.1845]}, "method": {"name": "DD-RSH-CAM supercell at one k-point, with the atoms held where r²SCAN left them after a search in PBEsol, and corrected for its size", "program": "VASP 6.6.1, with our DFT code for the band gap and the permittivities, and pydefect 0.10.1 for the correction", "known_error": "Only four levels of V to Ni in semiconductors were checked, which were 0.5 eV from measured ones on average and up to 1.2."}, "notes": ["Where V has a partly filled d or f shell, its levels are less sure, since its structures and spins come from semilocal functionals, and a hybrid too can misplace such a shell.", "Only the nearest neighbours are listed, so longer bonds may be left out.", "The remaining notes are on the crystal's structure and ground state.", "The gap in r²SCAN is typically 20 to 30% too narrow, by our tests."], "caution": "Some of these results are doubtful; see the notes after them.", "values": {"host_band_gap_eV": 3.98, "stable_charges": [4, 3, 2, 1, 0, -1], "transition_levels": [{"charges": "+4/+3", "above_valence_band_eV": 0.33, "below_conduction_band_eV": 3.66}, {"charges": "+3/+2", "above_valence_band_eV": 0.94, "below_conduction_band_eV": 3.04}, {"charges": "+2/+1", "above_valence_band_eV": 2.26, "below_conduction_band_eV": 1.72}, {"charges": "+1/0", "above_valence_band_eV": 3.25, "below_conduction_band_eV": 0.73}, {"charges": "0/-1", "above_valence_band_eV": 3.71, "below_conduction_band_eV": 0.28}]}, "structure": {"cell": {"a": 7.167, "c": 10.191}, "sites": [["Li", "4a", 0, 0, 0], ["Li", "4a", 0, 0, 0.4178], ["Li", "8b", 0, 0.1542, 0.1845], ["Li", "16c", 0.1861, 0.2456, 0.5476], ["N", "8b", 0, 0.269, 0.3759], ["Te", "4a", 0, 0, 0.7296]], "relaxed_in": "r²SCAN", "starting_structure": "a calculated one from the Materials Project"}, "ground_state": {"method": "r²SCAN", "program": "our DFT code", "energy_above_hull_meV_per_atom": 0, "magnetic_order": "none"}, "notes_on_the_results": {"notes": ["Charges from +4 to −4 were calculated, in a supercell of 88 atoms whose images lie 10.1 Å apart. There, at one mean-value k-point, away from Γ, VASP relaxed 55 defect structures with PBEsol, and then, with r²SCAN, the best at each charge that the defect held. A relaxation stops, often at its first step in the second functional, once it is predicted to gain under 4 meV more in the first or 8 meV in the second, and that gain is counted. One that runs out of steps may have up to 50 meV left. The size correction (after Kumagai and Oba) uses a static permittivity of 14.9 to 15.2 by axis. Of three sites it is on the one that is lowest at a charge of +4, by 1.60 and 2.42 eV in PBEsol. Its other charges were started only there, and on another site its levels may differ. Of the four sites that Li has, only three were calculated.", "VASP then ran DD-RSH-CAM on nine of the defect's structures and on the perfect cell, with the atoms held. Those are the states that were stable in r²SCAN or might become so, with any other spin that lay lowest in PBEsol but that neither of the two could hold, and the hybrid hasn't tested any other charge. The valence-band top is the perfect cell's highest level, moved by r²SCAN's step from its k-point to the true top, and the gap of 4.0 eV is DD-RSH-CAM's by our DFT code. These values leave out spin–orbit coupling, which narrows the ground state's gap by 0.04 eV. DD-RSH-CAM's share of exact exchange falls from 100% at short range to 18% at long range, which is the inverse of the crystal's electronic permittivity, and is half way between at 0.4 Å.", "As the Fermi level rises through the gap, the defect's charge goes from +4 to +3, then +2, then +1, then 0, then −1. (+4/+3) lies 0.33 eV above the valence-band top and 3.66 eV below the conduction-band bottom. (+3/+2) lies 0.94 eV above the valence-band top and 3.04 eV below the conduction-band bottom. (+2/+1) lies 2.26 eV above the valence-band top and 1.72 eV below the conduction-band bottom. (+1/0) lies 3.25 eV above the valence-band top and 0.73 eV below the conduction-band bottom. (0/−1) lies 3.71 eV above the valence-band top and 0.28 eV below the conduction-band bottom.", "Counting from the valence-band top, the study from r²SCAN's energies, in HSE06's gap of 3.4 eV, has (+4/+3) at 0.66 eV; (+3/+2) at 1.21 eV; (+2/+1) at 2.05 eV; (+1/0) at 2.75 eV; (0/−1) at 3.23 eV. That puts (+4/+3) 2.73 eV, (+3/+2) 2.18 eV, (+2/+1) 1.33 eV, (+1/0) 0.64 eV and (0/−1) 0.16 eV below HSE06's conduction-band bottom.", "At a charge of +4, it has 3 N at 1.79 Å, where Li had 3 N at 2.08 to 2.12 Å and 4 Li at 2.17 to 2.21 Å (of which 4 Li are now 2.51 to 2.54 Å away), and lies 0.4 Å off the site. At a charge of +3, with one unpaired electron and 75% of the atoms' spin on one V, it has 3 N at 1.83 Å, where Li had 3 N at 2.08 to 2.12 Å and 4 Li at 2.17 to 2.21 Å (of which 4 Li are now 2.43 to 2.51 Å away). At a charge of +2, with two unpaired electrons and 86% of the atoms' spin on one V, it has 3 N at 1.86 to 1.93 Å, where Li had 3 N at 2.08 to 2.12 Å and 4 Li at 2.17 to 2.21 Å (of which 4 Li are now 2.43 to 2.52 Å away). At a charge of +1, with three unpaired electrons and 90% of the atoms' spin on one V, it has 3 N at 1.96 to 2.03 Å and 1 Li at 2.38 Å, where Li had 3 N at 2.08 to 2.12 Å and 4 Li at 2.17 to 2.21 Å (of which 3 Li are now 2.45 Å away), and lies 0.3 Å off the site. At a charge of 0, with four unpaired electrons and 85% of the atoms' spin on one V, it has 3 N at 2.01 to 2.26 Å and 1 Li at 2.39 Å, where Li had 3 N at 2.08 to 2.12 Å and 4 Li at 2.17 to 2.21 Å (of which 3 Li are now 2.47 Å away), and lies 0.3 Å off the site.", "At a charge of +4, DD-RSH-CAM leaves a force of 1.3 eV/Å, net of any in the perfect cell, on an atom, so that state might gain up to some tenths of an eV by relaxing.", "In r²SCAN another spin lay about as low at a charge of +2, +1 and −1. The hybrid may not have been run with that spin, so such a charge may be more stable than it seems here."]}, "run_times": {"this_property": ["Our DFT code, r²SCAN DFPT permittivity and Born charges with their ground state (22 atoms, 75 k-points, further k-points of its own for the field's response): 12 s on 16 vCPUs (AMD EPYC).", "Our DFT code, RPA@r²SCAN dielectric matrix at one q-point with its ground state (22 atoms, 4 k-points, 1,092 empty bands, 150 eV screening cutoff): 31 s on 16 vCPUs (Intel Xeon).", "Our DFT code, DD-RSH-CAM single point (22 atoms, 75 k-points): 44 s on 16 vCPUs (AMD EPYC).", "Our DFT code, DD-RSH-CAM's screened stand-in single point with band energies (22 atoms, 75 k-points, bands at 4 k-points): 86 s on 16 vCPUs (AMD EPYC).", "Our DFT code, r²SCAN single point (22 atoms, 75 k-points): 12 s on 4 vCPUs (AMD EPYC).", "Our DFT code, HSE06 single point with band energies (22 atoms, 75 k-points, bands at 4 k-points): 1.8 min on 16 vCPUs (AMD EPYC).", "Our DFT code, r²SCAN single point with band energies (22 atoms, 75 k-points, bands at 4 k-points): 11 s on 4 vCPUs (AMD EPYC).", "Our DFT code, r²SCAN DFPT Γ-point phonons, permittivity and Born charges with their ground state (22 atoms, 75 k-points, further k-points of its own for the field's response): 39 s on 16 vCPUs (AMD EPYC).", "pydefect, finite-size charge corrections, 71 runs: 1 to 3 s each on 4 vCPUs, summing to 2.8 min.", "Its runs, timed or not, include those on the perfect crystal, and the semilocal search for the defect's structures."]}}